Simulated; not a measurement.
{"formula": "CsLi2F3", "space_group": "Cmcm", "property": "refractive index and optical absorption", "method": {"name": "r²SCAN by independent particles, moved to HSE06's gap, without excitons, local fields, phonons or spin–orbit coupling", "program": "dft", "known_error": "In our tests on 54 crystals with direct gaps over 1.2 eV, it missed the refractive index measured below the gap by 3% on average, while Abbe numbers were about a quarter too high, and absorption near the edge was often only half the measured."}, "notes": ["The onsets rest on HSE06's gap, which is too narrow in such halides, and leave out excitons, which lower a real edge and so take back part of that error. In our tests on five, that gap lay from 1.5 eV under the measured edge of absorption to 0.3 above it.", "The remaining notes are on the crystal's structure and ground state.", "The gap of a halide in r²SCAN is typically 25 to 35% too narrow, by our tests."], "caution": "The crystal's structure or ground state is in some doubt; see the notes after the results.", "structure": {"cell": {"a": 8.068, "b": 10.039, "c": 4.807}, "sites": [["Cs", "4c", 0, 0.1803, 0.25], ["Li", "8e", 0.3441, 0, 0], ["F", "4c", 0, 0.5734, 0.25], ["F", "8g", 0.2282, 0.9056, 0.25]], "relaxed_in": "r²SCAN", "starting_structure": "a calculated one from the Alexandria database"}, "values": {"refractive_index_at_long_wavelengths": 1.42, "electronic_permittivity": 2.02, "refractive_index_at_589_nm": 1.43, "refractive_index_at_589_nm_by_polarisation": {"along a": 1.43, "along b": 1.43, "along c": 1.42}, "birefringence_at_long_wavelengths": 0.008, "birefringence_at_589_nm": 0.008, "abbe_number": 90, "onset_of_direct_absorption_at_1_per_μm_eV": 8.9, "onset_above_band_gap_eV": 0.1, "onset_of_direct_absorption_at_10_per_μm_eV": 9.65, "direct_absorption_at_589_nm_per_μm": 0, "efficiency_of_an_ideal_solar_cell_0.5_μm_thick_by_direct_absorption_percent": 0.0}, "ground_state": {"method": "r²SCAN", "program": "dft", "energy_above_hull_meV_per_atom": 47, "magnetic_order": "none"}, "notes_on_the_results": {"notes": ["Every transition is moved up by 1.23 eV, which makes the least direct gap 8.80 eV, as in HSE06. That is also its band gap.", "The transition across r²SCAN's least direct gap, at Γ, is forbidden or nearly so: its Kane energy 2|p|²/m is under 0.01 eV. The first transition at that point whose mean Kane energy is 1 eV or more lies 0.08 eV higher.", "Some polarisation reaches 1 per μm at 8.88 eV, and at 9.08 eV all of them do, a spread of 0.20 eV. By axis, it is first reached at 8.88 eV along a, 8.90 eV along b and 9.08 eV along c.", "Up to 16 eV, the mean ε₂, smoothed by 0.1 eV, has peaks of 2.0 at 11.5 eV and 3.4 at 15.0 eV.", "The remaining notes are on the crystal's structure and ground state.", "Learned potentials relaxed some other structures of this formula and put them higher, and DFT didn't calculate them, so one may still be lower."]}, "run_times": {"this_property": ["HSE06 single point with band energies (12 atoms, 36 k-points, bands at 4 k-points): 10 s on 16 vCPUs (Intel Xeon).", "r²SCAN single point with independent-particle optics (12 atoms, 90 k-points, 85 bands, k·p interpolation between the k-points): 28 s on 4 vCPUs (Intel Xeon).", "r²SCAN single point with independent-particle optics (12 atoms, 90 k-points, 1 k-point for the optics, 33 empty bands): 14 s on 4 vCPUs (Intel Xeon).", "Together these used 5.5 vCPU-minutes."]}}